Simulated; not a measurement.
{"formula": "Sr2PdCu", "space_group": "P2_1/m", "property": "Bader charges", "method": {"name": "r²SCAN, with Bader's analysis of the density", "program": "our DFT code", "known_error": "In our tests on over 100 crystals, our DFT code's and VASP's mean charges of an element differed by 0.01 e in the median, and by about 0.3 e at most, in perchlorates, where our DFT code's match a calculation with all the electrons."}, "notes": ["A Bader charge is not an oxidation state: in a salt it's usually smaller, and in an alloy it also counts how the atoms share the space.", "Our own script averages the atoms' charges, and gives any maximum of the density on a bond between two like atoms of a non-metal or metalloid to those atoms.", "Electrons between the atoms, as in an electride, count as an atom's unless the density has a maximum there."], "structure": {"cell": {"a": 6.151, "b": 4.436, "c": 8.694, "beta": 110.7}, "sites": [["Sr", "2e", 0.2196, 0.25, 0.4324], ["Sr", "2e", 0.2239, 0.25, 0.9286], ["Pd", "2e", 0.6174, 0.25, 0.2791], ["Cu", "2e", 0.6203, 0.25, 0.7798]], "relaxed_in": "r²SCAN", "starting_structure": "a calculated one from the Open Quantum Materials Database"}, "values": {"mean_charges_e": {"Sr": 1.27, "Pd": -1.56, "Cu": -0.98}, "mean_basin_volumes_Å3": {"Sr": 22.3, "Pd": 36.3, "Cu": 30.0}}, "ground_state": {"method": "r²SCAN", "program": "our DFT code", "energy_above_hull_meV_per_atom": 8, "magnetic_order": "none"}, "run_times": {"this_property": ["Our DFT code, r²SCAN single point with Bader charges (8 atoms, 378 k-points): 15 s on 16 vCPUs (AMD EPYC)."]}}